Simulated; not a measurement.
{"formula": "Cs2ZnH4", "space_group": "Pnma", "property": "spin–orbit splittings at the band edges", "method": {"name": "r²SCAN with spin–orbit coupling", "program": "dft", "known_error": "In our tests on 11 semiconductors with no atom heavier than tellurium, r²SCAN's split-off energies were typically 5% under the measured ones (in Carrier and Wei, arXiv:cond-mat/0403409), while its gaps are usually too narrow, and its spin splittings have had only one test against measurement (Sakano et al., arXiv:1205.3005)."}, "notes": ["The bands, and so the gap, were made self-consistent with spin–orbit coupling, with no atom moved.", "The crystal has an inversion, which with time reversal keeps every level twofold, so no band's spins are split.", "Coordinates of k are in the reciprocal axes of the conventional cell.", "The remaining notes are on the crystal's structure and ground state.", "The gap in r²SCAN is typically 20 to 30% too narrow, by our tests."], "values": {"r²SCAN_gap_without_the_coupling_eV": 4.35, "r²SCAN_gap_with_the_coupling_eV": 4.34, "valence_top_at": "Γ", "conduction_bottom_at": "near k = (0.23, 0, 0)", "valence_spin_splitting_meV": 0, "valence_spin_splitting_coefficient_α_eV_Å": 0, "conduction_spin_splitting_meV": 0, "conduction_spin_splitting_coefficient_α_eV_Å": 0}, "structure": {"cell": {"a": 8.596, "b": 6.292, "c": 11.057}, "sites": [["Cs", "4c", 0.0169, 0.25, 0.1841], ["Cs", "4c", 0.3408, 0.25, 0.9042], ["Zn", "4c", 0.2539, 0.25, 0.5846], ["H", "4c", 0.194, 0.25, 0.4423], ["H", "4c", 0.4452, 0.25, 0.5952], ["H", "8d", 0.184, 0.0356, 0.6512]], "relaxed_in": "r²SCAN", "starting_structure": "a calculated one from the Materials Project"}, "ground_state": {"method": "r²SCAN", "program": "dft", "energy_above_hull_meV_per_atom": 0, "magnetic_order": "none"}, "notes_on_the_results": {"notes": ["Without the coupling, neither edge is a threefold level that lies clear of the other bands, so no split-off energy is given."]}, "run_times": {"this_property": ["r²SCAN+SOC single point with band energies (28 atoms, 16 k-points, with a search for the band edges over many further k-points): 20 s on 16 vCPUs (AMD EPYC)."]}}